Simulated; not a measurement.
{"material": "amorphous Y₉₁Al₉ oxide", "family": "amorphous high-κ oxides", "design": {"base": "Y", "second": "Al", "second_percent": 9, "third": null, "third_percent": 0, "fourth": null, "fourth_percent": 0, "nitrogen": 0}, "nominal_atomic_percent": {"Al": 3.6, "O": 60.0, "Y": 36.4}, "method": "The learned potential PET-MAD-S 1.6 cooled 6 melts of about 100 atoms (starting temperature 3700 to 4200 K) at 82 to 760 K/ps, with its pressure corrected to DFT's, to 45% of their starting temperature, and then to 300 K in a few ps. r²SCAN+rVV10 then relaxed each glass's atoms and volume at 0 K. Springs kept the hot anions from pairing. So fast a quench leaves more disorder than a real glass has, and the composition may really crystallise or unmix. VASP then calculated the cells in r²SCAN+rVV10 at one k-point, without spin. A cell counts as relaxed if no force is over 0.15 eV/Å. A learned potential proposes how the ions follow a strain or a field, and directions in which it slides are pinned. That can leave one cell's modulus a fifth too high. The moduli are Voigt's averages, an upper bound. Neighbours are counted within 1.32 times the cation's usual distance to its three nearest anions, and their means are over the cations. The mean bond length averages each kind of bond's median. The formation energy is from the elements' crystals and molecules, whose runs had their own cutoff and k-meshes, with no correction. The electrons' responses are plain r²SCAN's. The spectrum is of independent electrons on a finer mesh, with the empty bands raised by HSE06's shift. Tauc's line is fitted where α is 30,000 to 200,000 per cm, and no gap is given where it ends well below the cells' lowest transitions. The index is at 633 nm, from ε∞ in a finite field, with that spectrum's dispersion.", "check_against_measurements": {"summary": "Against measurements on dense films and bulk glasses of oxides and oxynitrides, this method's mean error, and its root-mean-square error in a change, were: density 1% low and 5% (45 cases); Young's modulus 18% low and 21% (29 cases); index 1% high and 3% (34 cases); dielectric constant κ 3% low and 37% (76 cases); Tauc gap 13% low and 23% (31 cases, and 1 with no value). Over amorphous materials of all sorts, they were 1% high and 2% for 50 bond lengths, and 1% high and 13% for 53 coordination numbers. No formation energy or thermal conductivity was compared.", "properties": {"density": {"bar": "met", "least_change_taken_as_resolved": "12%"}, "Young's modulus": {"bar": "missed, with an error in a change of 21% (23% among films), against a bar of 11% and 64% for predicting no change", "least_change_taken_as_resolved": "26%"}, "refractive index": {"bar": "missed, with an error in a change of 4.1% among films, against a bar of 3.5% and 19% for predicting no change", "least_change_taken_as_resolved": "7%"}, "dielectric constant κ": {"bar": "missed, with an error in a change of 37% (45% among films), against a bar of 15% and 90% for predicting no change", "least_change_taken_as_resolved": "57%"}, "Tauc gap": {"bar": "missed, with an error in a change of 23%, against a bar of 9% and 39% for predicting no change", "least_change_taken_as_resolved": "26%"}, "mean bond length": {"bar": "missed, with an error in a change of 2.7% among films, against a bar of 2% and 22% for predicting no change", "least_change_taken_as_resolved": "4%"}, "mean coordination number": {"bar": "missed, with an error in a change of 13% (15% among films), against a bar of 10% and 69% for predicting no change", "least_change_taken_as_resolved": "17%"}}}, "density_g_per_cm3": {"mean": 4.973, "standard_error": 0.037, "cells": 6}, "youngs_modulus_gpa": {"mean": 111.77, "standard_error": 3.919, "cells": 6}, "refractive_index": {"mean": 1.961, "standard_error": 0.007, "cells": 4}, "static_dielectric_constant": {"mean": 16.656, "standard_error": 0.455, "cells": 4}, "tauc_gap_ev": {"mean": 5.2, "standard_error": 0.024, "cells": 4}, "mean_coordination": {"mean": 5.929, "standard_error": 0.061, "cells": 6}, "mean_bond_length_angstrom": {"mean": 2.255, "standard_error": 0.006, "cells": 6}, "formation_energy_ev_per_atom": {"mean": -3.762, "standard_error": 0.006, "cells": 6}, "reuss_lower_bound_on_youngs_modulus_gpa": 96.676, "neighbours": {"Al": {"O": {"number": 4.091, "median_distance_angstrom": 1.772}}, "O": {"Al": {"number": 0.25, "median_distance_angstrom": 1.772}, "Y": {"number": 3.703, "median_distance_angstrom": 2.288}}, "Y": {"O": {"number": 6.115, "median_distance_angstrom": 2.288}}}, "spectrum": {"note": "Near and below the gap it includes the defect states that so fast a quench leaves.", "photon_energy_ev": [4.2, 4.7, 5.2, 5.7, 6.2, 6.7, 7.2, 7.7, 8.2], "epsilon_2": [0.0, 0.002, 0.061, 0.251, 0.7, 1.61, 2.669, 3.666, 4.372]}, "notes_on_the_results": {"remarks": ["1 of the 6 melts showed Bragg peaks at first, and ended amorphous only when cooled again, faster.", "HSE06's highest filled and lowest empty levels at Γ, which may be a defect's, lie 4.85, 4.80, 4.93, 4.60 eV apart in the cells. It puts the six levels on each side of the gap 1.07 eV further apart, on average, than r²SCAN does.", "Tauc's line is fitted to the cells' mean r²SCAN spectrum of independent electrons, raised by that much, where α is 30,000 to 200,000 cm⁻¹. α first reaches 10,000 cm⁻¹ at 5.40 eV and 100,000 cm⁻¹ at 6.25 eV.", "The cells' own indices are 1.959, 1.980, 1.954, 1.951, and those cells' mean density is 4.946 g/cm³."]}, "run_times": ["melt and quench on the learned potential PET-MAD-S 1.6 (with VASP's single points, to correct its pressure), 6 runs (100 atoms): 5,795 to 10,186 s each on 4 vCPUs (AMD EPYC).", "r²SCAN+rVV10 relaxation in VASP, 6 runs (100 atoms): 400 to 1,085 s each on 16 vCPUs (AMD EPYC).", "r²SCAN response to a field in VASP, 4 runs (100 atoms): 1,410 to 2,270 s each on 16 vCPUs (AMD EPYC, Intel Xeon).", "r²SCAN+rVV10 force constants in VASP, 4 runs (100 atoms): 630 to 756 s each on 16 vCPUs (AMD EPYC, Intel Xeon).", "r²SCAN+rVV10 elastic constants in VASP, 6 runs (100 atoms): 788 to 1,723 s each on 16 vCPUs (AMD EPYC, Intel Xeon).", "HSE06 levels in VASP, 4 runs (100 atoms): 346 to 524 s each on 16 vCPUs (AMD EPYC).", "r²SCAN optical spectrum in VASP, 4 runs (100 atoms): 861 to 1,380 s each on 16 vCPUs (AMD EPYC, Intel Xeon)."]}